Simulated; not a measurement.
{"fragment": "HCOO", "formula": "CHO2", "face": "Ru(10-15)", "about": "Part of a network of reactions for the thermal atomic layer deposition of Ru on itself. The slab was cut from the crystal at rev-vdW-DF2's lattice (a = 2.711, c = 4.276 Å), and is 7.2 Å thick, with its lowest 50% of atoms held. It has narrow (0001) terraces, between steps of both close-packed sorts. In rev-vdW-DF2's tests of this slab with Cl, CO and an adatom, a finer k-mesh than the energies' moved an energy of adsorption by up to 0.01 eV (0.6%), a wider cell (where the site was the same) by 0.01 eV (0.6%), and more held layers by 0.13 eV (7.0%), where the percentages are of those energies' mean size.", "method": "Plane-wave PAW DFT. rev-vdW-DF2 made the structures and vibrations, from starts that learned potentials proposed, and r²SCAN+rVV10, optB88-vdW and RPBE are single points on those structures. optB88-vdW is close kin to rev-vdW-DF2, so their agreement shows little, and RPBE has no dispersion, so it binds large fragments too weakly. A star marks what is adsorbed. Each fragment is alone in its cell on a clean face, where a film that grows is crowded and rough. Energies are electronic, with no zero-point energy unless they say so. The slab is Ru80, with its lowest 40 atoms held, in a cell of 1.35 nm² by 25 Å, with a dipole correction. Its k-mesh is 2×2 shifted for structures and 3×3 for energies, which are extrapolated from a Gaussian smearing of 0.2 eV. Each energy had a search for lower electronic states. rev-vdW-DF2's also tested for a magnet, and the other methods have spin only where it found one. Free molecules and solids were relaxed in rev-vdW-DF2 too, in cells and meshes of their own, and each method has one cutoff for them and the slab. Atoms count as bonded within 1.22 times the sum of their covalent radii plus 0.1 Å, and hollows of different stacking aren't told apart. Wavenumbers are with the slab held still, so by the reduced mass the stretch of a bond to one of its atoms is too low, by up to about half where that atom is much the lighter.", "search": "The learned potential PET-MAD relaxed 112 starts, which were made by docking it at random sites. It then tried 64 changes to the lowest. Another learned potential relaxed 144 more starts. DFT relaxed 2 of the proposed structures.", "known_errors": ["Against 9 binding energies of H, O and small molecules on Ru, Rh and Ir, derived from measurements, the mean absolute error was 0.33 eV (29% of the mean size) in rev-vdW-DF2, 0.49 (43%) in r²SCAN+rVV10, 0.33 (29%) in optB88-vdW and 0.29 (25%) in RPBE. In rev-vdW-DF2, all of them were too strong. RPBE's error is mostly that of NH₃ and two alkanes, which it binds too weakly or not at all. In rev-vdW-DF2, 7 differences between them of over 0.2 eV (0.61 on average) were 25% off, and 100% had the right sign. So rev-vdW-DF2 missed our pass mark (0.2 eV and 25%, with differences under 50% off and 85% right in sign). Trends between faces are barely tested. No measured case had a halogen, a precursor or a large ligand, or was on Mo or a compound.", "A random 75 early fragments were searched again, about three times as hard and from another seed. In rev-vdW-DF2 that found a state over 0.1 eV lower (3% of a mean formation energy) in 6 of them, by at most 0.8 eV. The larger ones among them had had about 50 to 65 starts on PET-MAD, where later ones have 112."], "formation_energy_eV": {"reaction": "2 H2O(g) + CH4(g) → HCOO* + 3.5 H2(g)", "rev-vdW-DF2": 0.05, "r²SCAN+rVV10": 0.09, "optB88-vdW": -0.08, "RPBE": 0.8, "range": "0.88 eV, 345% of their mean size (0.17 eV without RPBE)", "signs": "differ"}, "in_rev-vdW-DF2": {"bonded": "O to 1 Ru (×2)", "bonds_to_the_slab_Å": {"O1–Ru(s)": [2.06], "O4–Ru(s)": [2.06]}, "own_bonds_Å": {"O1–C2": 1.27, "C2–H3": 1.1, "C2–O4": 1.27}, "bader_charge_e": -0.59, "bader_charges_e": {"O1": -1.12, "C2": 1.57, "H3": 0.08, "O4": -1.12}, "work_function_eV": {"clean": 4.87, "with_it": 4.72}, "d_band_centre_of_the_bonded_atoms_when_clean_eV": -1.32, "largest_move_of_a_slab_atom_Å": 0.04, "wavenumbers_cm-1": "53 123 127 299 339 355 730 956 1294 1323 1469 2970", "poses_and_their_eV_above_it_on_the_structures_mesh": [["O to 1 Ru (×2)", 0.0], ["O to 1 Ru (×2)", 0.2]], "structure_Å": "O1 0.00 0.00 1.89; C2 -0.01 -1.14 2.45; H3 -0.27 -1.17 3.52; O4 0.24 -2.25 1.89; Ru(s) 0.42 0.27 -0.11; Ru(s) 0.71 -2.42 -0.11"}, "run_times": ["a search for a fragment's poses with the learned potential PET-MAD (84 atoms): 513 s on 16 vCPUs (Intel Xeon).", "relaxations with a learned potential, and not DFT (84 atoms): 38 s on one shared H100.", "rev-vdW-DF2 relaxation of a slab, 3 runs (80 to 84 atoms): 45 to 147 s each on 16 vCPUs (AMD EPYC, Intel Xeon).", "rev-vdW-DF2 single point on a slab, with a search for lower electronic states, 3 runs (80 to 84 atoms): 31 to 414 s each on 16 vCPUs (AMD EPYC).", "r²SCAN+rVV10 single point on a slab, with a search for lower electronic states, 2 runs (80 to 84 atoms): 170 to 489 s each on 16 vCPUs (AMD EPYC, Intel Xeon).", "optB88-vdW single point on a slab, with a search for lower electronic states, 2 runs (80 to 84 atoms): 45 to 64 s each on 16 vCPUs (AMD EPYC).", "RPBE single point on a slab, with a search for lower electronic states, 2 runs (80 to 84 atoms): 39 to 66 s each on 16 vCPUs (AMD EPYC).", "rev-vdW-DF2 force constants of an adsorbate by finite differences in the DFT code (84 atoms): 573 s on 16 vCPUs (AMD EPYC)."]}